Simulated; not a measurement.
{"material": "P2₁/m NbSe₃(10-1) on Fm-3m Cu(110)", "family": "joints between two conductors", "design": {"substrate": "Cu", "film": "NbSe3", "fit": 1}, "method": "One abrupt interface between two stoichiometric slabs in vacuum, at 0 K, with the film strained to the substrate. Indices are on the axes of each space group's standard setting. Each crystal was relaxed beforehand in r²SCAN+rVV10 in VASP. The learned potential PET-MAD ranked its faces and endings, and with D3 chose the arrangement, and but for magnetic metals and some other magnets set the film's thinning and inner displacements and each slab's far face, which DFT holds as they are. r²SCAN+rVV10 in our DFT code (PAW, 480 eV, dipole correction) relaxed up to 6 Å on each side of the interface, and the same atoms of each slab alone, for up to three pairs of endings. The values are those of the pair with the highest work of separation less the cost of its two cuts, which is the potential's less what the bare slabs gain in DFT.", "check_against_measurements": {"summary": "The works were compared with published values for 30 pairs. The 6 pairs of solid elements, whose values rest on estimated surface energies, were 0.27 J/m² off (root mean square), but the 24 of a metal on a carbide, nitride or boride, mostly measured as liquid drops and then raised by 28% (the median by which the solid metals' calculated surface energies exceed their liquids' measured surface tensions), were 1.3 J/m² too high on average, and their differences hardly beat predicting none (1.15 against 1.26 J/m²). The work functions of 41 faces, nearly all of elements, were 0.31 eV off, and 0.11 eV too low on average. Works between other compounds, and the distance, are unchecked. About a fifth of the library was added after this comparison: most of its magnets, ordered alloys and semimetals, every crystal of over 24 atoms, and those with Pr, Nd or a noble gas.", "properties": {"work of separation": {"bar": "missed, with an error in a change of 1.18 J/m², against a bar of 0.45 and 1.44 for predicting no change", "least_change_taken_as_resolved": "1.45 J/m²"}, "contact potential": {"bar": "missed, with an error in a change of 0.41 eV, against a bar of 0.30 and 0.82 for predicting no change", "least_change_taken_as_resolved": "0.45 eV"}}}, "warnings": ["Nothing tests how far the two crystals would react in time, or whether this interface could be grown. Other faces, endings or oxygen contents can give very different values."], "substrate": {"formula": "Cu", "space_group": "Fm-3m", "lattice_lengths_A": [3.569, 3.569, 3.569], "face": "(110)", "cells_in_the_ending": 1, "outer_planes_before_relaxing": "Cu, Cu at 1.3 Å, Cu at 2.5 Å", "bare_work_function_eV": 4.55}, "film": {"formula": "NbSe3", "space_group": "P2_1/m", "lattice_lengths_A": [10.082, 3.496, 15.575], "face": "(10-1)", "cells_in_the_ending": 1, "outer_planes_before_relaxing": "Se, Se₄ at 0.9 Å, Se at 1.5 Å, Nb₂ at 2.1 Å", "on_the_relaxed_bare_face": "each element's outermost atom lies at a depth of 0.0 Å for Se and 2.0 Å for Nb", "note": "The lattice lengths are the unstrained crystal's, and the bare levels the strained film's.", "bare_work_function_eV": 4.74}, "fit": "1 cell of NbSe₃(10-1) on 6 of Cu(110), with [010] along [001], in 54.1 Å² and 108 atoms; the film is strained by +2.1% and −3.6% in the plane and +0.5% along its normal", "values": {"work_of_separation_J_per_m2": 1.17, "shortest_distance_across_A": 2.43, "contact_potential_eV": 0.19}, "standard_errors": {}, "definitions": {"work_of_separation_J_per_m2": "The energy to part the interface into two relaxed slabs, with the film still strained.", "shortest_distance_across_A": "The shortest distance between an atom of the substrate and one of the film.", "contact_potential_eV": "The film's work function less the substrate's, on the bare faces that join."}, "search": ["the learned potential PET-MAD, with D3's dispersion, relaxed 32 placings, and has a work of separation of 1.46 J/m² for this one", "NbSe₃ ends, before relaxing and in one cell of its face, in Se, Se₄ at 0.9 Å, Se at 1.5 Å, Nb₂ at 2.1 Å"], "other_endings": [], "bonding": "shortest distance across 2.43 Å (Se–Cu, the film's atom first); contacts within 1.17 times their covalent radii and 0.7 Å of both atoms' shortest: Se–Cu 20.4 per nm² at 2.43–2.69 Å", "structure": {"cell_A": [[0.0, 3.569, 0.0], [-15.144, 0.0, 0.0], [0.0, 0.0, 43.2]], "symbols": "Cu Cu Cu Cu Cu Cu Cu Cu Cu Cu Cu Cu Cu Cu Cu Cu Cu Cu Cu Cu Cu Cu Cu Cu Cu Cu Cu Cu Cu Cu Cu Cu Cu Cu Cu Cu Cu Cu Cu Cu Cu Cu Cu Cu Cu Cu Cu Cu Cu Cu Cu Cu Cu Cu Cu Cu Cu Cu Cu Cu Se Se Se Se Se Se Nb Nb Nb Se Se Se Se Se Se Nb Nb Nb Se Se Se Se Se Se Se Se Se Se Se Se Nb Nb Nb Se Se Se Se Se Se Nb Nb Nb Se Se Se Se Se Se", "substrate_atoms": 60, "positions_from_the_learned_potential_A": [[-11.35, 1.78, 6.63], [-12.62, 3.57, 7.77], [-11.35, 1.78, 9.06], [-12.62, 3.57, 10.3], [-11.36, 1.78, 11.54], [-12.63, 0.0, 12.81], [-11.37, 1.79, 14.02], [-12.62, 3.57, 15.33], [-11.34, 1.78, 16.53], [-12.55, 3.57, 17.81], [-8.83, 1.78, 6.63], [-10.09, 3.57, 7.77], [-8.83, 1.78, 9.06], [-10.09, 3.57, 10.3], [-8.83, 1.78, 11.54], [-10.1, 0.0, 12.79], [-8.84, 1.78, 14.0], [-10.11, 0.0, 15.27], [-8.83, 1.78, 16.49], [-10.06, 3.57, 17.71], [-6.31, 1.78, 6.63], [-7.57, 3.57, 7.77], [-6.31, 1.78, 9.06], [-7.57, 3.57, 10.3], [-6.31, 1.78, 11.54], [-7.57, 3.57, 12.78], [-6.31, 1.78, 14.01], [-7.58, 3.57, 15.25], [-6.32, 1.78, 16.5], [-7.57, 3.57, 17.68], [-3.78, 1.78, 6.63], [-5.04, 3.57, 7.77], [-3.78, 1.78, 9.06], [-5.05, 3.57, 10.3], [-3.79, 1.78, 11.54], [-5.05, 3.57, 12.8], [-3.79, 1.78, 14.02], [-5.05, 3.57, 15.3], [-3.84, 1.78, 16.51], [-5.11, 0.0, 17.82], [-1.26, 1.78, 6.63], [-2.52, 3.57, 7.77], [-1.26, 1.78, 9.06], [-2.52, 3.57, 10.3], [-1.26, 1.78, 11.54], [-2.52, 0.0, 12.79], [-1.26, 1.78, 14.03], [-2.53, 0.0, 15.28], [-1.29, 1.79, 16.5], [-2.66, 3.57, 17.75], [-13.88, 1.78, 6.63], [-15.14, 3.57, 7.77], [-13.88, 1.78, 9.06], [-15.14, 3.57, 10.3], [-13.88, 1.78, 11.54], [-15.14, 3.57, 12.79], [-13.88, 1.78, 14.04], [-15.14, 0.0, 15.28], [-13.83, 1.79, 16.56], [-15.05, 0.0, 17.73], [-4.97, 3.56, 36.57], [-14.69, 1.78, 35.8], [-12.12, 1.78, 35.74], [-2.37, 1.78, 35.67], [-9.59, 1.78, 35.45], [-6.76, 3.56, 35.01], [-4.85, 1.78, 34.59], [-0.88, 3.56, 34.36], [-10.99, 3.57, 34.11], [-13.51, 3.56, 33.14], [-3.49, 3.56, 33.19], [-8.59, 3.56, 32.85], [-0.85, 1.78, 32.41], [-5.96, 1.78, 32.06], [-11.08, 1.78, 32.11], [-13.6, 1.78, 31.17], [-8.56, 1.78, 30.9], [-4.61, 3.56, 30.67], [-2.7, 1.79, 30.26], [-14.98, 3.54, 29.79], [-7.07, 3.56, 29.57], [-12.51, 0.01, 29.49], [-9.89, 3.55, 29.45], [-4.48, 1.77, 28.69], [-1.71, 0.01, 27.04], [-11.43, 1.79, 26.28], [-8.84, 1.78, 26.23], [-14.26, 1.78, 26.16], [-6.34, 1.81, 25.92], [-3.49, 3.55, 25.46], [-1.58, 1.78, 25.06], [-12.77, 0.0, 24.83], [-7.74, 0.01, 24.56], [-10.26, 0.0, 23.6], [-0.23, 3.57, 23.69], [-5.32, 0.01, 23.31], [-12.71, 1.78, 22.87], [-2.63, 1.78, 22.52], [-7.82, 1.79, 22.55], [-10.37, 1.79, 21.61], [-5.26, 1.79, 21.38], [-1.21, 0.0, 21.14], [-14.42, 1.79, 20.96], [-11.81, 0.0, 20.15], [-3.7, 0.0, 20.08], [-9.25, 0.0, 19.97], [-6.59, 0.01, 19.91], [-1.16, 1.79, 19.04]], "relaxed_positions_A": [[-11.35, 1.78, 6.63], [-12.62, 3.57, 7.77], [-11.35, 1.78, 9.06], [-12.62, 3.57, 10.3], [-11.36, 1.78, 11.54], [-12.62, 0.0, 12.82], [-11.36, 1.78, 14.05], [-12.6, 3.57, 15.35], [-11.32, 1.79, 16.58], [-12.52, 3.57, 17.85], [-8.83, 1.78, 6.63], [-10.09, 3.57, 7.77], [-8.83, 1.78, 9.06], [-10.09, 3.57, 10.3], [-8.83, 1.78, 11.54], [-10.1, 0.0, 12.8], [-8.83, 1.78, 14.02], [-10.09, 0.0, 15.29], [-8.8, 1.79, 16.53], [-10.02, 3.57, 17.74], [-6.31, 1.78, 6.63], [-7.57, 3.57, 7.77], [-6.31, 1.78, 9.06], [-7.57, 3.57, 10.3], [-6.31, 1.78, 11.54], [-7.57, 3.57, 12.79], [-6.3, 1.78, 14.03], [-7.56, 3.57, 15.26], [-6.29, 1.79, 16.54], [-7.52, 3.57, 17.69], [-3.78, 1.78, 6.63], [-5.04, 3.57, 7.77], [-3.78, 1.78, 9.06], [-5.05, 3.57, 10.3], [-3.79, 1.78, 11.54], [-5.04, 3.57, 12.81], [-3.78, 1.78, 14.04], [-5.04, 3.57, 15.32], [-3.81, 1.79, 16.55], [-5.06, 0.0, 17.84], [-1.26, 1.78, 6.63], [-2.52, 3.57, 7.77], [-1.26, 1.78, 9.06], [-2.52, 3.57, 10.3], [-1.26, 1.78, 11.54], [-2.52, 0.0, 12.8], [-1.25, 1.78, 14.03], [-2.52, 0.0, 15.29], [-1.28, 1.78, 16.52], [-2.62, 3.57, 17.77], [-13.88, 1.78, 6.63], [-15.14, 3.57, 7.77], [-13.88, 1.78, 9.06], [-15.14, 3.57, 10.3], [-13.88, 1.78, 11.54], [-15.14, 3.57, 12.79], [-13.87, 1.78, 14.05], [-15.12, 0.0, 15.29], [-13.82, 1.78, 16.59], [-15.06, 0.0, 17.73], [-4.99, 3.56, 36.69], [-14.71, 1.78, 35.92], [-12.14, 1.78, 35.86], [-2.39, 1.78, 35.78], [-9.61, 1.78, 35.57], [-6.78, 3.56, 35.12], [-4.87, 1.78, 34.71], [-0.9, 3.56, 34.48], [-11.01, 3.56, 34.22], [-13.53, 3.56, 33.26], [-3.52, 3.56, 33.31], [-8.61, 3.56, 32.96], [-0.88, 1.78, 32.52], [-5.98, 1.78, 32.18], [-11.1, 1.78, 32.23], [-13.62, 1.78, 31.29], [-8.59, 1.78, 31.01], [-4.63, 3.56, 30.79], [-2.72, 1.79, 30.38], [-15.01, 3.54, 29.91], [-7.09, 3.56, 29.69], [-12.53, 0.01, 29.61], [-9.92, 3.55, 29.57], [-4.5, 1.77, 28.81], [-1.73, 0.01, 27.16], [-11.46, 1.79, 26.4], [-8.86, 1.78, 26.35], [-14.28, 1.78, 26.27], [-6.37, 1.81, 26.04], [-3.51, 3.55, 25.58], [-1.6, 1.78, 25.18], [-12.79, 0.0, 24.95], [-7.76, 0.01, 24.68], [-10.29, 0.0, 23.69], [-0.24, 3.57, 23.79], [-5.35, 0.0, 23.4], [-12.76, 1.79, 23.0], [-2.67, 1.78, 22.62], [-7.85, 1.79, 22.67], [-10.41, 1.79, 21.72], [-5.29, 1.79, 21.49], [-1.28, -0.0, 21.27], [-14.49, 1.78, 20.98], [-11.84, 0.0, 20.25], [-3.75, 0.0, 20.14], [-9.29, 0.0, 20.06], [-6.63, 0.0, 19.96], [-1.12, 1.78, 19.12]], "largest_force_eV_per_A": 0.028}, "run_times": ["structure search with the learned potential PET-MAD and D3 (108 atoms): 133 s on 16 vCPUs (Intel Xeon).", "r²SCAN+rVV10 relaxation of a slab in our DFT code, 3 runs (48 to 108 atoms): 89 to 1,633 s each on 16 vCPUs (AMD EPYC, Intel Xeon).", "r²SCAN+rVV10 single point of a slab in our DFT code, 3 runs (48 to 108 atoms): 41 to 441 s each on 16 vCPUs (AMD EPYC)."]}